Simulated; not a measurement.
{"material": "amorphous Sn₆₂In₂₆Zn₁₂ oxide", "nominal_atomic_percent": {"In": 9.45, "O": 63.64, "Sn": 22.55, "Zn": 4.36}, "how_its_cells_were_made": "The learned potential PET-MAD-S 1.6 cooled 6 melts of about 101 atoms (starting temperature 3600 to 3800 K) at 78 to 240 K/ps, with its pressure corrected to DFT's, to 45% of their starting temperature, and then to 300 K in a few ps. VASP, in r²SCAN+rVV10 without spin, then relaxed each glass's atoms and volume at 0 K. Springs kept the hot anions from pairing. So fast a quench leaves more disorder than a real glass has, and the composition may really crystallise or unmix.", "cell": "Number 5 of 6. One cell's values scatter about the glass's.", "atoms_in_the_cell": {"In": 10, "O": 63, "Sn": 22, "Zn": 4}, "structure": {"method": "A learned potential's quench, last relaxed in r²SCAN+rVV10 by our DFT code.", "cubic_cell_side_angstrom": 10.867, "positions_angstrom": {"In": [[7.99, 9.15, 10.85], [1.38, 2.64, 6.43], [1.51, 10.09, 1.23], [9.86, 1.0, 0.33], [3.1, 4.76, 8.69], [5.28, 2.85, 6.81], [10.82, 7.34, 10.21], [5.69, 7.61, 9.17], [6.27, 10.26, 5.85], [0.5, 7.69, 6.81]], "O": [[10.2, 2.1, 7.7], [0.22, 10.18, 6.44], [1.05, 6.08, 1.99], [4.62, 10.44, 7.16], [5.48, 1.25, 5.19], [9.4, 9.33, 4.08], [2.62, 2.8, 0.38], [4.93, 3.67, 8.92], [2.67, 1.3, 5.29], [1.25, 6.52, 8.47], [2.51, 5.33, 10.72], [6.04, 2.59, 0.62], [3.96, 6.61, 8.63], [5.54, 4.55, 5.29], [1.27, 7.01, 4.93], [9.51, 4.0, 4.14], [6.69, 8.56, 4.77], [6.82, 5.71, 8.97], [7.46, 3.01, 6.57], [3.0, 0.42, 2.07], [6.31, 6.12, 3.48], [10.81, 2.83, 10.63], [5.52, 0.61, 2.37], [3.96, 6.95, 5.44], [8.0, 0.19, 0.91], [6.08, 8.01, 0.3], [8.5, 1.21, 3.82], [6.51, 7.62, 7.24], [9.36, 7.86, 6.71], [1.21, 8.87, 2.96], [7.78, 5.92, 5.75], [3.59, 9.82, 4.65], [9.19, 0.24, 9.23], [8.93, 2.65, 1.62], [4.0, 2.75, 2.9], [7.41, 5.09, 0.71], [6.75, 3.38, 3.24], [0.92, 0.32, 10.31], [2.43, 8.64, 6.95], [8.27, 7.89, 1.76], [3.85, 7.97, 2.44], [0.6, 8.91, 8.82], [8.27, 3.12, 9.44], [6.24, 1.42, 8.24], [1.42, 3.49, 8.53], [2.04, 7.99, 0.13], [0.67, 3.64, 2.61], [3.18, 5.38, 3.38], [10.87, 1.62, 5.0], [10.46, 5.26, 10.67], [6.78, 9.61, 9.18], [9.73, 6.64, 3.62], [4.1, 9.13, 9.5], [9.68, 5.2, 7.71], [0.02, 0.67, 2.13], [8.85, 7.62, 9.56], [4.88, 5.49, 1.3], [1.18, 4.44, 5.41], [3.96, 0.95, 10.12], [10.39, 9.01, 0.71], [8.17, 0.11, 6.51], [1.91, 0.86, 7.84], [3.36, 3.73, 6.74]], "Sn": [[4.2, 1.77, 1.05], [6.51, 4.03, 10.06], [8.28, 6.61, 7.86], [10.29, 3.83, 8.93], [2.8, 8.04, 4.1], [6.62, 6.71, 1.62], [10.22, 2.25, 3.21], [4.98, 4.48, 3.17], [9.66, 0.05, 5.18], [0.13, 10.79, 8.42], [2.74, 10.51, 6.42], [1.19, 4.15, 0.76], [0.38, 5.35, 3.85], [10.15, 8.28, 2.56], [5.91, 6.8, 5.47], [3.02, 6.54, 1.39], [8.2, 1.61, 7.95], [2.57, 8.03, 8.96], [7.23, 1.61, 2.19], [4.01, 0.87, 3.82], [7.68, 4.08, 4.92], [5.2, 10.74, 9.06]], "Zn": [[8.57, 7.73, 4.94], [2.14, 1.79, 9.66], [9.1, 4.38, 0.86], [3.02, 5.18, 5.43]]}}, "density": {"method": "The volume that VASP's r²SCAN+rVV10 gave after the learned potential's quench.", "known_error": "It was 4% from the measured density (root mean square) in 45 oxide glasses and dense films.", "g_per_cm3": 6.51}, "thermal_conductivity": {"method": "Calculated by the harmonic theory of Allen and Feldman, in r²SCAN+rVV10 without spin, by our plane-wave PAW DFT code. That relaxed the cell's atoms again at its volume, to 0.003 eV/Å, and found its force constants by perturbation theory, at 500 eV and Γ. They were interpolated to 4×4×4 wavevectors, with the long-ranged forces of the Born charges. A mode's diffusivity sums its couplings to the others by the heat flux, and we gave that sum's delta function a Gaussian's standard deviation of 1.1 meV, which is four spacings of the lower half of the modes. The modes have Bose–Einstein statistics, and the structure is frozen at every temperature. Anharmonicity, the long free paths of sound waves, any electrons' heat and a film's interfaces are left out.", "known_error": "It usually reads low, and it failed its check on films. For about 55 bulk oxide glasses at room temperature, it gave a median 0.8 of the measured value, and 0.65 to 1.1 for eight in ten. About a quarter of those were measured as diffusivities, which we multiplied by our own heat capacities. For 19 oxide and nitride films the median was 0.8 too, but that range was 0.5 to 1.6, and it predicted the changes between one laboratory's films no better than assuming none. In–Zn and In–Ga–Zn oxides read 0.45 to 0.75, and no oxide of Hf or Zr could be checked. Other temperatures are nearly unchecked, and the cold values can be much lower still, as Si₃N₄'s was at 100 K.", "at_300_k_w_per_m_k": 0.785, "along_x_y_and_z_at_300_k_w_per_m_k": [0.844, 0.726, 0.787], "by_temperature_w_per_m_k": {"100 K": 0.436, "150 K": 0.577, "200 K": 0.673, "250 K": 0.739, "300 K": 0.785, "400 K": 0.841, "500 K": 0.872, "600 K": 0.89}}, "dielectric_response": {"method": "Perturbation theory in r²SCAN+rVV10 by our DFT code, on a shifted 2×2×2 mesh, with the ions' part from the harmonic modes at Γ. One soft mode can dominate that part in a cell.", "known_error": "These weren't themselves checked against measurements. In 356 oxide cells both constants were a median 2% above those of a method in VASP, whose static constant erred by about 25% against measured oxides. That one was 1.6 to 1.8 times too high for five of nine films with much La or Zr, and only 0.4 to 0.6 of the four highest measured constants, those of Nb₂O₅, SrTa₂O₆, LaLuO₃ and a bismuth borate.", "electronic_dielectric_constant": 4.3, "static_dielectric_constant": 14.2, "mean_born_charges_e": {"In": 3.41, "O": -2.09, "Sn": 4.02, "Zn": 2.19}}, "notes_on_the_results": {"remarks": ["1 of the 6 melts showed Bragg peaks at first, and ended amorphous only when cooled again, faster."]}, "run_times": ["r²SCAN+rVV10 relaxation, perturbation theory with a field and Allen–Feldman sums in our DFT code (99 atoms): 667 s on 16 vCPUs (AMD EPYC)."]}